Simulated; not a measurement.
{"formula": "Hf3RhPd2Al3", "space_group": "P-62m", "property": "plasma frequency and Fermi velocity", "method": {"name": "r²SCAN", "program": "The DFT code and BoltzTraP2 26.3.1", "known_error": "In our tests on 28 metals, its plasma frequencies missed the measured ones by 13% in the median and were mostly too high, most of all in the magnets Fe and FeSn, at 1.7 and 2.6 times the measured."}, "notes": ["BoltzTraP2 interpolated the bands from 704 irreducible k-points. The sums over the Fermi surface are at 300 K, without spin–orbit coupling. The plasma frequency is Drude's, unscreened. All electrons are taken to have one mean free path λ, which isn't calculated. Correlations that make electrons heavier are left out."], "values": {"plasma_frequency_eV": 3.19, "rms_fermi_velocity_1e5_m_per_s": 3.36, "resistivity_times_mean_free_path_1e-16_ohm_m2": 17.8, "lowest_plasma_frequency_eV": 2.34, "highest_plasma_frequency_eV": 4.42, "resistivity_times_mean_free_path_along_best_axis_1e-16_ohm_m2": 9.96, "resistivity_times_mean_free_path_along_worst_axis_1e-16_ohm_m2": 29.3}, "structure": {"cell": {"a": 6.56, "c": 4.153}, "sites": [["Hf", "3f", 0.4142, 0, 0], ["Rh", "1a", 0, 0, 0], ["Pd", "2d", "1/3", "2/3", 0.5], ["Al", "3g", 0.7583, 0, 0.5]], "relaxed_in": "r²SCAN", "starting_structure": "a calculated one from the Alexandria database"}, "ground_state": {"method": "r²SCAN", "program": "dft", "energy_above_hull_meV_per_atom": 21, "magnetic_order": "none"}, "notes_on_the_results": {"notes": ["The plasma frequency is 2.34 eV in the ab plane and 4.42 along c, with a root mean square of 3.19. On their own k-mesh, these sums have 0.59 states per eV and atom at the Fermi level.", "The resistivity times λ is 29.3 × 10⁻¹⁶ Ω m² in the ab plane and 9.96 along c, with a harmonic mean of 17.8."]}, "run_times": {"this_property": ["r²SCAN single point with band energies, 2 runs (9 atoms, 360 k-points): 25 s (bands at 48 k-points) and 37 s (bands at 126 k-points) on 4 vCPUs (Intel Xeon).", "r²SCAN single point with band energies, 5 runs (9 atoms, 360 k-points): from 13 s (bands at 288 k-points) to 24 s (bands at 704 k-points) on 16 vCPUs (AMD EPYC), summing to 93 s.", "BoltzTraP2, band interpolation and Boltzmann transport, 4 runs (9 atoms, 5 bands): from 5 s (48 irreducible k-points) to 8 s (704 irreducible k-points) on 4 vCPUs (AMD EPYC), summing to 24 s.", "Together these used 31 vCPU-minutes."]}}